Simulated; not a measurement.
{"formula": "Cu3Co(OH)6Cl2", "space_group": "C2/m", "property": "electric field gradients and quadrupole couplings", "method": {"name": "r²SCAN+U (U = 3 eV on Cu and 2.3 eV on Co)", "program": "dft", "known_error": "In our tests on 74 crystals, none a known magnet or with a U, 83 quadrupole couplings lay typically 10% from the measured ones, but small ones can be far off, and in four salts with nearly degenerate d orbitals Fe's Mössbauer splittings were mostly 1.6 to 3 times too large."}, "notes": ["The gradients are for atoms at rest. Vzz is the tensor's principal value of largest size. A coupling is the size of eQVzz/h, for the isotope's tabulated quadrupole moment Q (Stone, IAEA, INDC(NDS)-0833, 2021). A site's number counts its element's sites in the structure's order.", "Our tests had no ²H. Where water or a CH₃, NH₃ or NH₄ group turns, a measured coupling is an average, and can be far smaller.", "The remaining notes are on the crystal's structure and ground state.", "In our tests on ten oxides and oxychlorides of divalent Cu, the gap in r²SCAN with a U missed measured ones by 0.4 eV on average, and was from 1.0 too narrow to 0.4 too wide.", "r²SCAN+U can choose the wrong magnetic order, or give one to a crystal that really has none.", "Where Cu is beyond divalent, the gap and the moments can be false: r²SCAN with a U gave both to LaCuO₃, whose films are paramagnetic metals (Wang et al., arXiv:2504.07369, 2025).", "With a U, an order of the d orbitals can distort a crystal far more than it really does."], "caution": "Some of these results are doubtful; see the notes after them.", "values": {"sites": {"Cu1": {"Vzz_1e21_V_per_m2": -15.9, "asymmetry": 0.1, "Vzz_axis": "at 89° to its shortest bond (to O)", "isotope": "63Cu", "quadrupole_coupling_size_MHz": 84.7, "highest_NQR_line_MHz": 42.4}, "Cu2": {"Vzz_1e21_V_per_m2": -15.4, "asymmetry": 0.11, "Vzz_axis": "at 88° to its shortest bond (to O)", "isotope": "63Cu", "quadrupole_coupling_size_MHz": 81.7, "highest_NQR_line_MHz": 41.0}, "Co": {"Vzz_1e21_V_per_m2": -9.72, "asymmetry": 0.92, "isotope": "59Co", "quadrupole_coupling_size_MHz": 98.7, "highest_NQR_line_MHz": 19.2}, "O1": {"Vzz_1e21_V_per_m2": 8.13, "asymmetry": 0.89, "isotope": "17O", "quadrupole_coupling_size_MHz": 5.03, "highest_NQR_line_MHz": 1.35}, "O2": {"Vzz_1e21_V_per_m2": 8.32, "asymmetry": 0.74, "isotope": "17O", "quadrupole_coupling_size_MHz": 5.15, "highest_NQR_line_MHz": 1.42}, "H1": {"Vzz_1e21_V_per_m2": 3.75, "asymmetry": 0.04, "isotope": "2H", "quadrupole_coupling_size_MHz": 0.259, "highest_NQR_line_MHz": 0.197}, "H2": {"Vzz_1e21_V_per_m2": 3.75, "asymmetry": 0.03, "isotope": "2H", "quadrupole_coupling_size_MHz": 0.259, "highest_NQR_line_MHz": 0.197}, "Cl": {"Vzz_1e21_V_per_m2": 2.66, "asymmetry": 0.08, "isotope": "35Cl", "quadrupole_coupling_size_MHz": 5.25, "highest_NQR_line_MHz": 2.63}}}, "structure": {"cell": {"a": 10.129, "b": 6.873, "c": 6.098, "beta": 116.78}, "sites": [["Cu", "2a", 0, 0, 0], ["Cu", "4f", 0.25, 0.25, 0.5], ["Co", "2c", 0, 0, 0.5], ["O", "4i", 0.2348, 0, 0.6462], ["O", "8j", 0.0417, 0.1904, 0.2679], ["H", "4i", 0.2803, 0, 0.8252], ["H", "8j", 0.0246, 0.3022, 0.7794], ["Cl", "4i", 0.3075, 0, 0.1893]], "relaxed_in": "r²SCAN+U (U = 3 eV on Cu and 2.3 eV on Co)", "starting_structure": "a calculated one from the Open Quantum Materials Database"}, "ground_state": {"method": "r²SCAN+U", "program": "dft", "energy_above_hull_meV_per_atom": 0, "magnetic_order": "antiferromagnetic"}, "notes_on_the_results": {"notes": ["By Löwdin's projections, Cu1's d orbitals hold 9.25 electrons, and dxy + dx²−y² − (dxz + dyz)/2 − dz² is −0.68, with z along the axis of Vzz; Cu2's d orbitals hold 9.25 electrons, and dxy + dx²−y² − (dxz + dyz)/2 − dz² is −0.68, with z along the axis of Vzz. These counts move charge from anions to cations, so they compare only between sites with like neighbours, and to about 0.03 electron. A positive imbalance makes Vzz more positive, but uneven p orbitals, which aren't counted, often outweigh it.", "The gradients are those of the magnetic state, whose order, uneven filling of the orbitals or slight distortion can give a site a gradient or an asymmetry that the structure's symmetry forbids. Where it makes a site's atoms differ, the largest is given. Vzz runs from +7.99 to +8.32 at O2. An NQR line leaves out the hyperfine field of that order, which would split it.", "Where the asymmetry is near 1, Vzz's sign and axis say little.", "The remaining notes are on the crystal's structure and ground state.", "The crystal's structure is within 0.1 Å of space group R-3m.", "The crystal's relaxation began in space group R-3m with 18 atoms in the primitive cell, and didn't keep that symmetry.", "The electrons with a U may settle in several states, and this is the lowest that a search found in this cell."]}, "run_times": {"this_property": ["r²SCAN+U single point with electric field gradients (36 atoms, 128 k-points, spin-polarised): 3.0 min on 16 vCPUs (Intel Xeon).", "r²SCAN+U single point (36 atoms, 128 k-points, spin-polarised): 3.1 min on 16 vCPUs (Intel Xeon).", "Together these used 98 vCPU-minutes."]}}